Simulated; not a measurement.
{"formula": "SrRu2O6", "space_group": "P6_3/mcm", "property": "band gap and magnetic moments under pressure", "method": {"name": "r²SCAN, from cells of slightly less and more volume with the shape and atoms relaxed, at 0 K", "program": "dft", "known_error": "In our tests of r²SCAN on nine mostly stiff crystals without moments, the gap's dE/d ln V was on average 1.0 eV from the measured one and its dE/dP 7 meV per GPa, though a soft crystal's error per GPa can be many times that, and those tests say nothing of a magnet's slopes."}, "notes": ["The remaining notes are on the crystal's structure and ground state.", "r²SCAN can choose the wrong magnetic order, or give one to a crystal that really has none."], "caution": "Some of these results are doubtful; see the notes after them.", "structure": {"cell": {"a": 5.203, "c": 10.598}, "sites": [["Sr", "2a", 0, 0, 0.25], ["Ru", "4d", "1/3", "2/3", 0], ["O", "12k", 0.3779, 0, 0.0994]], "relaxed_in": "r²SCAN", "starting_structure": "a calculated one from the Open Quantum Materials Database"}, "values": {"gap_slope_with_pressure_meV_per_GPa": -5.7, "gap_slope_with_log_volume_eV": 0.55, "least_direct_gap_slope_with_log_volume_eV": 0.34, "log_moment_slope_with_log_volume": 0.21, "hydrostatic_bulk_modulus_GPa": 96.0}, "ground_state": {"method": "r²SCAN", "program": "dft", "energy_above_hull_meV_per_atom": 0, "band_gap_eV": 1.06, "magnetic_order": "antiferromagnetic"}, "notes_on_the_results": {"notes": ["With 2% less and more volume (steps of 0.02 in ln V), and the shape and atoms relaxed, in the same magnetic order, the pressure changes by +2.00 and −1.84 GPa, which is a bulk modulus of 96.0 GPa. Each 1% of volume changes a by 0.16% and c by 0.68%.", "The r²SCAN gap changes by −13 meV when squeezed and by +9 meV when stretched, so dE/d ln V is 0.55 eV and dE/dP is −5.7 meV per GPa.", "The least direct gap changes by −9 meV when squeezed and by +5 meV when stretched, so its dE/d ln V is 0.34 eV and its dE/dP is −3.5 meV per GPa. The two sides differ, so that slope is rough.", "The integral of the spin density's size, which is 0.48 μB per atom, changes by −0.44% when squeezed and by +0.39% when stretched, so d ln m/d ln V is 0.21.", "A slope of under 1 eV in the volume is within the method's error, so even its sign is unsure.", "The remaining notes are on the crystal's structure and ground state.", "Without a U, the gap in r²SCAN of a compound with moments on an open d shell can be several times too narrow.", "The ground state leaves out spin–orbit coupling, which is strong on Ru, and can change or remove the moments, and with them the order and any gap."]}, "run_times": {"this_property": ["r²SCAN relaxation in a fixed cell, 5 runs (18 atoms, 196 k-points, spin-polarised): from 19 s (1 step) to 32 s (3 steps) on 16 vCPUs (AMD EPYC), summing to 2.2 min.", "r²SCAN single point with band energies, 3 runs (18 atoms, 196 k-points, bands at 28 k-points, spin-polarised): 18 to 19 s each on 16 vCPUs (AMD EPYC), summing to 55 s.", "Together these used 49 vCPU-minutes."]}}